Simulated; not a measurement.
{"formula": "AlSiAsS", "space_group": "P3m1", "property": "lattice thermal conductivity", "of": {"temperature_K": 600}, "method": {"name": "the phonons' Boltzmann equation with three-phonon, four-phonon and isotope scattering, and wave-like tunnelling between branches, on forces from r²SCAN+rVV10", "program": "Our DFT code, phono3py 4.13 and FourPhonon 1.3, with our own scripts for the force constants", "known_error": "In our test of r²SCAN+rVV10 near 300 K on 14 crystals of layers or chains, and none of molecules, it was typically a factor of 1.4 from the measured value, and mostly too high."}, "notes": ["The conductivity is a mean over directions, for the perfect lattice as it is at 0 K, whether or not that survives to this temperature.", "The force constants were fitted to the forces in 150 randomly displaced supercells, with Born charges found by perturbation theory in our DFT code with r²SCAN.", "Across weak bonds the value is the least sure: in three layered crystals, other random supercells moved it by 11 to 24%, and the ratio of the best direction to the worst by up to 37%.", "The strongest bonds set the cubic forces' share, which says little of a loosely held atom.", "The carriers' medians are weighted by the heat that each mode carries, and that of the free path needn't be the product of the other two. These medians follow whichever modes still carry the heat, so more scattering can raise them.", "The carriers' speed along a direction is only its part that way, and the figures that name no direction are of the mean.", "Branches are counted from the lowest at each wavevector.", "The phonons' mesh has 3,969 wavevectors, and a listed mode's share of the heat is that of all its equivalent wavevectors together. The modes nearest Γ also stand for the longer waves that the mesh misses, so their shares, and those of the lowest frequencies, depend on the mesh.", "The grains' walls are taken to scatter every phonon. The values by axis within one grain include tunnelling.", "The crystal is taken as perfectly ordered, and any mixing of its elements on one kind of site, as in a solid solution, would usually lower the conductivity, and greatly if their masses differ widely.", "Wavevectors q are in the reciprocal axes of the conventional cell.", "The remaining notes are on the crystal's structure and ground state.", "The gap in r²SCAN+rVV10 is typically 20 to 30% too narrow, by our tests."], "caution": "Some of these results are doubtful; see the notes after them.", "structure": {"cell": {"a": 3.641, "c": 7.882}, "sites": [["Al", "1a", 0, 0, 0], ["Si", "1a", 0, 0, 0.3082], ["As", "1b", "1/3", "2/3", 0.4474], ["S", "1c", "2/3", "1/3", 0.8759]], "relaxed_in": "r²SCAN+rVV10", "starting_structure": "a calculated one from the Alexandria database"}, "values": {"conductivity_W_per_m_K": 14, "conductivity_by_axis_W_per_m_K": {"a": 21, "b": 21, "c": 1.4}, "isotopically_pure_conductivity_W_per_m_K": 14, "conductivity_in_100_nm_grains_W_per_m_K": 7.8, "conductivity_by_axis_within_one_100_nm_grain_W_per_m_K": {"a": 11, "b": 11, "c": 0.7}, "frequency_below_which_heat_is_carried_in_100_nm_grains_cm-1": {"50%": 88, "90%": 157}, "percent_of_heat_by_the_lowest_three_branches_in_100_nm_grains": 70, "lattice_thermal_diffusivity_mm2_per_s": 8.1, "isochoric_heat_capacity_MJ_per_m3_K": 1.76, "heat_carriers": {"median_free_path_nm": 76, "median_speed_km_per_s": 3.3, "median_lifetime_ps": 20, "percent_of_heat_capacity_that_carries_half_the_heat": 2.0}, "heat_carriers_along_the_best_direction": {"median_speed_km_per_s": 2.8, "median_lifetime_ps": 20, "percent_of_heat_capacity_that_carries_half_the_heat": 1.3}, "heat_carriers_along_the_worst_direction": {"median_speed_km_per_s": 1.5, "median_lifetime_ps": 42, "percent_of_heat_capacity_that_carries_half_the_heat": 0.11}, "frequency_below_which_heat_is_carried_cm-1": {"50%": 70, "90%": 138}, "percent_of_heat_by_frequency_cm-1": {"0 to 20": 4, "20 to 40": 22, "40 to 60": 15, "60 to 80": 17, "80 to 100": 15, "100 to 120": 12, "120 to 140": 5, "140 to 160": 4, "160 to 180": 1, "over 180": 4}, "percent_of_heat_by_branch": {"1": 16, "2": 30, "3": 34, "4": 9, "5": 9, "6": 2, "7 to 12": 1}, "modes_that_carry_the_most_heat": [{"branch": 3, "at": "q = (1/21, 0, 1/9)", "equivalent_wavevectors": 6, "frequency_cm-1": 33, "speed_km_per_s": 6.1, "lifetime_ps": 120, "percent_of_heat": 3.8}, {"branch": 3, "at": "q = (1/21, 0, 0)", "equivalent_wavevectors": 6, "frequency_cm-1": 33, "speed_km_per_s": 6.4, "lifetime_ps": 91, "percent_of_heat": 3.7}, {"branch": 3, "at": "q = (0, 1/21, 1/9)", "equivalent_wavevectors": 6, "frequency_cm-1": 35, "speed_km_per_s": 6.2, "lifetime_ps": 52, "percent_of_heat": 1.7}, {"branch": 3, "at": "q = (1/21, 1/21, 1/9)", "equivalent_wavevectors": 12, "frequency_cm-1": 56, "speed_km_per_s": 5.7, "lifetime_ps": 35, "percent_of_heat": 1.6}, {"branch": 2, "at": "q = (0, 1/21, 1/9)", "equivalent_wavevectors": 6, "frequency_cm-1": 20, "speed_km_per_s": 3.7, "lifetime_ps": 130, "percent_of_heat": 1.5}, {"branch": 2, "at": "q = (1/21, 0, 0)", "equivalent_wavevectors": 6, "frequency_cm-1": 20, "speed_km_per_s": 3.9, "lifetime_ps": 89, "percent_of_heat": 1.4}, {"branch": 3, "at": "q = (1/21, 1/21, 2/9)", "equivalent_wavevectors": 12, "frequency_cm-1": 57, "speed_km_per_s": 5.4, "lifetime_ps": 28, "percent_of_heat": 1.0}, {"branch": 3, "at": "q = (1/21, 1/21, 0)", "equivalent_wavevectors": 6, "frequency_cm-1": 55, "speed_km_per_s": 5.8, "lifetime_ps": 39, "percent_of_heat": 1.0}], "heat_capacity_weighted_anharmonic_linewidth_percent_of_frequency": 1.3, "cubic_forces_at_classical_thermal_displacements_percent_of_harmonic": 22, "four_phonon_percent_of_heat_carrying_phonons_scattering": 14, "tunnelling_percent_of_conductivity": 0}, "ground_state": {"method": "r²SCAN+rVV10", "program": "our DFT code", "energy_above_hull_meV_per_atom": 102, "magnetic_order": "none"}, "repeats": [{"of": "the phonons' Boltzmann equation", "report": ["Lattice thermal conductivity at 600 K: 14.5 W/(m K), as a mean over directions. phono3py solved the phonons' Boltzmann equation with three-phonon and isotope scattering, and FourPhonon's rates of four-phonon scattering. The force constants were fitted to the forces of VASP's r²SCAN+rVV10 in 150 randomly displaced supercells, with Born charges found by perturbation theory in our DFT code with r²SCAN. VASP repeated the displaced supercells, on our DFT code's structure, and its restoring forces differ by 0.4%. The whole fit was made again, to its forces alone.", "It is 21.0 in the plane of a and b, and 1.38 along c. Across weak bonds the value is the least sure: in three layered crystals, other random supercells moved it by 11 to 24%, and the ratio of the best direction to the worst by up to 37%.", "The heat capacity is 1.76 MJ/(m³ K). In displacements as large as classical thermal motion's, the cubic forces are 22% of the harmonic ones. The strongest bonds set that figure, which says little of a loosely held atom. Over all the modes, most of which carry little heat, the phonons' widths are on average 1.3% of their frequencies. Four-phonon collisions make 14% of the scattering of those that carry the heat.", "Half of the heat is carried by phonons below 70 cm⁻¹, and nine tenths below 138, in a spectrum that reaches 516 and whose widest gap runs from 244 to 324. Half is carried by free paths of over 76 nm, in modes that hold 2.0% of the heat capacity. Half is carried by phonons that are faster than 3.3 km/s, and half by those that live longer than 20 ps. These medians follow whichever modes still carry the heat, so more scattering can raise them. Those figures are of the mean over directions. In the worst one, half of the heat is carried by modes that hold 0.11% of the heat capacity, and the carriers' velocities have a median component that way of 1.4 km/s, and their lifetimes a median of 42 ps. In the best, those are 1.3%, 2.8 km/s and 20 ps.", "It would be 20% higher without four-phonon scattering, the same with one isotope of each element, and 10% lower by relaxation times, which treat every collision as resisting the flow. Tunnelling between modes gives under 0.5% of it. Our own correction for the longest sound waves, which phono3py's mesh samples poorly, gives 6% of it. In grains of 100 nm, whose walls scatter every phonon, it is 7.92 W/(m K), or 55% as much.", "Any Born charges are our DFT code's, and the same programs solved the Boltzmann equation for both."], "run_times": {"this_calculation": ["phono3py and FourPhonon, phonon Boltzmann transport with three-phonon scattering and randomly sampled four-phonon processes, after a fit of force constants to given forces (4 atoms, 3,969 three-phonon q-points): 5.0 min on 16 vCPUs (AMD EPYC)."]}}], "notes_on_the_results": {"notes": ["The conductivity would be 20% higher without four-phonon scattering, and 10% lower in the relaxation-time approximation.", "Our own correction for the longest sound waves, which phono3py's mesh samples poorly, gives 6% of the conductivity.", "By the fitted force constants, the lowest optical mode at Γ is 84 cm⁻¹, moving the atoms mostly perpendicular to c, with 35% of its kinetic energy on S, 28% on Al and 28% on As; and the lowest mode of the waves that double the cell, at A, is 21 cm⁻¹, moving the atoms mostly perpendicular to c, with 47% of its kinetic energy on As, 19% on S, 18% on Si and 16% on Al. Under 40 cm⁻¹ the fit can be off by tens of cm⁻¹, and can hide a weak instability. A mode can be low because its atoms are heavy, so these shares needn't show which atom is held most loosely.", "A separate calculation of its harmonic spectrum, by frozen waves, found no imaginary mode at its own wavevectors."]}, "run_times": {"this_property": ["Our DFT code, r²SCAN+rVV10 single point, 48 runs: from 6 s (32 atoms, 2×2×2 k-mesh) to 19 s (32 atoms, 36 k-points) on 16 vCPUs (AMD EPYC), summing to 7.0 min.", "Our DFT code, r²SCAN+rVV10 single point, 106 runs: from 9 s (16 atoms, 18 k-points) to 17 s (28 atoms, 10 k-points) on 4 vCPUs (AMD EPYC), summing to 21 min.", "Our DFT code, r²SCAN DFPT permittivity and Born charges with their ground state (4 atoms, 243 k-points, further k-points of its own for the field's response): 28 s on 4 vCPUs (AMD EPYC).", "phono3py and FourPhonon, phonon Boltzmann transport with three-phonon scattering and randomly sampled four-phonon processes, after a fit of force constants to given forces (4 atoms, 3,969 three-phonon q-points): 4.4 min on 16 vCPUs (Intel Xeon)."]}}